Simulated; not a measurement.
{"formula": "BiNiIn2O6", "space_group": "R3", "property": "electric field gradients and quadrupole couplings", "method": {"name": "r²SCAN+U (U = 2.4 eV on Ni)", "program": "our DFT code", "known_error": "In our tests on 74 crystals, none a known magnet or with a U, 83 quadrupole couplings lay typically 10% from the measured ones, but small ones can be far off, and in four salts with nearly degenerate d orbitals Fe's Mössbauer splittings were mostly 1.6 to 3 times too large."}, "notes": ["The gradients are for atoms at rest. Vzz is the tensor's principal value of largest size. A coupling is the size of eQVzz/h, for the isotope's tabulated quadrupole moment Q (Stone, IAEA, INDC(NDS)-0833, 2021, and for Bi arXiv:2503.19488). A site's number counts its element's sites in the structure's order. The gradients are calculated with harder PAW data than usual, which can change the gradients at elements other than Bi by about a tenth.", "Spin–orbit coupling is left out, which can move the gradients at and beside Bi and In. In our tests it moved some heavy elements' by next to nothing, and Bi's in Bi₂Se₃ by over half.", "The gradient at Ni is less sure than the known error says. In our repeats of gradients over 0.3 × 10²¹ V/m² that passed our other checks, our DFT code's and VASP's sizes differed by over a quarter at 17 of 48 sites of Ni and 12 of 44 of Ir, against 4% of all others.", "The gradients are those of the magnetic state, whose order, uneven filling of the orbitals or slight distortion can give a site a gradient or an asymmetry that the structure's symmetry forbids. Where it makes a site's atoms differ, the largest is given. An NQR line leaves out the hyperfine field of that order, which would split it.", "The remaining notes are on the crystal's structure and ground state.", "r²SCAN+U can choose the wrong magnetic order, or give one to a crystal that really has none."], "caution": "Some of these results are doubtful; see the notes after them.", "structure": {"cell": {"a": 5.506, "c": 14.527}, "sites": [["Bi", "3a", 0, 0, 0], ["Ni", "3a", 0, 0, 0.4908], ["In", "3a", 0, 0, 0.2794], ["In", "3a", 0, 0, 0.7868], ["O", "9b", 0.0104, 0.2895, 0.3935], ["O", "9b", 0.0355, 0.6775, 0.5566]], "relaxed_in": "r²SCAN+U (U = 2.4 eV on Ni)", "starting_structure": "a calculated one from the Alexandria database"}, "values": {"sites": {"Bi": {"Vzz_1e21_V_per_m2": 7.6, "asymmetry": 0.0, "Vzz_axis": "along c", "isotope": "209Bi", "quadrupole_coupling_size_MHz": 77.6, "highest_NQR_line_MHz": 12.9}, "Ni": {"Vzz_1e21_V_per_m2": -0.03}, "In1": {"Vzz_1e21_V_per_m2": 6.65, "asymmetry": 0.0, "isotope": "115In", "quadrupole_coupling_size_MHz": 124, "highest_NQR_line_MHz": 20.7}, "In2": {"Vzz_1e21_V_per_m2": 4.93, "asymmetry": 0.0, "isotope": "115In", "quadrupole_coupling_size_MHz": 92.1, "highest_NQR_line_MHz": 15.3}, "O1": {"Vzz_1e21_V_per_m2": -5.35, "asymmetry": 0.86, "isotope": "17O", "quadrupole_coupling_size_MHz": 3.31, "highest_NQR_line_MHz": 0.896}, "O2": {"Vzz_1e21_V_per_m2": -4.62, "asymmetry": 0.2, "isotope": "17O", "quadrupole_coupling_size_MHz": 2.86, "highest_NQR_line_MHz": 0.851}}}, "ground_state": {"method": "r²SCAN+U", "program": "our DFT code", "energy_above_hull_meV_per_atom": 94, "magnetic_order": "ferromagnetic"}, "notes_on_the_results": {"notes": ["By Löwdin's projections, Bi's p orbital along the axis of Vzz holds 0.54 electrons, and the two across it 0.54 each on average. These counts move charge from anions to cations, so they compare only between sites with like neighbours, and to about 0.03 electron. In our tests an imbalance of under 0.2 electron followed the gradient poorly.", "At Ni, In1, In2, O1 and O2, a coarser mesh of k-points may change the gradient by up to a quarter, or by 0.04 × 10²¹ V/m² where it is small.", "At Ni the asymmetry comes out as 0.00, and 61Ni's coupling and highest NQR line as 0.098 and 0.049 MHz. Only Vzz is given as a value, and it shows only that the gradient is near zero, since in a metal so small a one may be mostly the k-mesh's noise.", "Where the asymmetry is near 1, Vzz's sign and axis say little.", "The remaining notes are on the crystal's structure and ground state.", "The electrons with a U may settle in several states, and this is the lowest that a search found in this cell.", "The crystal comes out as a metal with its U, which suits insulators: a U favours moments, and an order of charges or orbitals that would open a gap can be missed."]}, "run_times": {"this_property": ["Our DFT code, r²SCAN+U single point with electric field gradients, 2 runs (10 atoms, spin-polarised, 800 eV cutoff): 3.5 min (12×12×12 k-mesh) and 7.0 min (15×15×15 k-mesh) on 16 vCPUs (AMD EPYC).", "Our DFT code, r²SCAN+U single point (10 atoms, 1,024 k-points, spin-polarised): 58 s on 16 vCPUs (AMD EPYC).", "Together these used 3.0 vCPU-hours."]}}